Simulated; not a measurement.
{"formula": "Ra4Mn3AmO12", "space_group": "R-3m", "property": "orbital make-up of the electronic states", "method": {"name": "r²SCAN+U (U = 1.7 eV on Mn), with Löwdin's projections of the states", "program": "our DFT code", "known_error": "In our tests on eleven compounds of Cr to Ni, VASP's U, which acts on other orbitals than our DFT code's, gave the d states 1 to 9 points more of the valence edge, in one made the lowest empty state another band's, and moved the d states' centre up by up to 0.4 eV and the anion's p down by up to 0.6 in the five where those were compared, while another choice of orbitals often changes a share by 10 to 60% of itself."}, "notes": ["Our DFT code projects the states on free atoms' orbitals, made orthogonal by Löwdin's method, and our own script averages over energy, so counts and shares are approximate.", "A shell's centre is the mean energy of the middle 80% of its filled states, over all its element's atoms, and its marks are the means around their 10% and 90% points. Its count includes its share of the bonds, so a formally empty shell has one too.", "What a shell has below the lowest energy that is counted, as in the 2s bands of N, O and F, is left out, so its count can be short.", "Energies are from the valence-band top, and states are counted down to −12 eV. A shell may have gaps between its marks, so its centre is a mean and needn't be a level. Weight in a distant band can pull a mark far out, and the centre too.", "The U lowers the filled states of the shell that it acts on and raises the empty ones, so these figures depend on its size.", "In reality the 5f states of Am are much changed by spin–orbit coupling and by correlation, which are left out, so their figures are only a rough guide.", "The shares of the highest filled and the lowest empty state are means over any states that are degenerate with them. Those within 0.3 eV can differ, since a flatter band nearby can outweigh that state.", "The rest of the states lies in shells that aren't named, such as most elements' outer s, or in no orbital, as between the atoms. Most metals' empty p shells aren't projected on, so their neighbours' counts and shares take in part of that weight.", "The empty d shell of Ra is projected on for the shares, and not for the counts.", "The d shells of Ra and Am are wide enough to take in part of the neighbours' states, so their weight in the filled states can be too high.", "The remaining notes are on the crystal's structure and ground state.", "Nearly all the compounds of Am and Ra from which the hull is built are copies of like elements' compounds, so a missing competing phase is likelier than usual.", "A partly filled 5f shell has several states in r²SCAN, and a calculation can end in one that is up to 0.1 eV per atom above the lowest, with another gap and another ranking of the magnetic orders. In our tests against measurement, r²SCAN bound trivalent americium too weakly, by about 0.8 eV for each Am atom, and tetravalent by 0.4. So it can make americium divalent where it really isn't.", "The ground state's moments on americium are the spins alone, without the orbital moments that spin–orbit coupling brings. In trivalent americium, the usual kind, the orbital moment cancels the spin, so americium may really have no moment.", "r²SCAN puts the filled 5f levels of americium too high and the empty ones too low, so the real gap may be much wider than r²SCAN's, as it was by 1.5 to 2 eV in our tests of three dioxides.", "With spin–orbit coupling a gap in r²SCAN+U is usually too narrow, so it needn't be nearer the real one than the gap without.", "r²SCAN+U can choose the wrong magnetic order, or give one to a crystal that really has none."], "caution": "The crystal's structure or ground state is in some doubt; see the notes after the results.", "values": {"filled_shells": {"Mn 3d": {"electrons_per_atom": 4.8, "centre_eV": -4.08, "lower_mark_eV": -5.6, "upper_mark_eV": -1.4}, "Am 6d": {"electrons_per_atom": 1.6, "centre_eV": -3.61, "lower_mark_eV": -8.6, "upper_mark_eV": -1.8}, "Am 5f": {"electrons_per_atom": 5.9, "centre_eV": -1.14, "lower_mark_eV": -3.1, "upper_mark_eV": -0.1}, "O 2p": {"electrons_per_atom": 5.0, "centre_eV": -2.58, "lower_mark_eV": -4.8, "upper_mark_eV": -1.0}}, "shares_within_0.3_eV_of_the_valence_band_top_percent": {"Am 5f": 56, "O 2p": 36, "Mn 3d": 4, "Ra 6d": 1, "the rest": 3}, "shares_within_0.3_eV_of_the_conduction_band_bottom_percent": {"Am 5f": 70, "O 2p": 19, "Mn 3d": 6, "Ra 6d": 1, "the rest": 4}, "shares_of_the_highest_filled_state_percent": {"Am 5f": 51, "O 2p": 39, "Mn 3d": 5, "Ra 6d": 1, "the rest": 4}, "shares_of_the_lowest_empty_state_percent": {"Am 5f": 71, "O 2p": 18, "Mn 3d": 7, "Ra 6d": 1, "the rest": 4}}, "structure": {"cell": {"a": 5.915, "c": 28.721}, "sites": [["Ra", "6c", 0, 0, 0.2158], ["Ra", "6c", 0, 0, 0.3693], ["Mn", "3a", 0, 0, 0], ["Mn", "6c", 0, 0, 0.0877], ["Am", "3b", 0, 0, 0.5], ["O", "18h", 0.1427, 0.8573, 0.9575], ["O", "18h", 0.1565, 0.8435, 0.1231]], "relaxed_in": "r²SCAN+U (U = 1.7 eV on Mn)", "starting_structure": "a guess, made by putting other elements into another crystal's structure, with its cell estimated from like compounds, by learned potentials and a fit to DFT's volumes"}, "ground_state": {"method": "r²SCAN+U", "program": "our DFT code", "energy_above_hull_meV_per_atom": 0, "magnetic_order": "antiferromagnetic"}, "notes_on_the_results": {"notes": ["The remaining notes are on the crystal's structure and ground state.", "In its magnetic order, a distortion strains the crystal by up to 0.5% and shifts atoms by up to 0.03 Å, which is averaged out in the structure that is given.", "The ground state's band edges weren't searched for again with spin–orbit coupling, so its gap with that may be too wide."]}, "run_times": {"this_property": ["Our DFT code, r²SCAN+U single point with density of states, 2 runs (40 atoms, 45 k-points, 360-point k-mesh for the density of states, spin-polarised): 5.6 to 9.7 min each on 16 vCPUs (Intel Xeon).", "Of these, the runs added for the analysis of the shells (methods run: r²SCAN+U) used 90 vCPU-minutes.", "Of these, the runs added for the analysis of the band edges (methods run: r²SCAN+U) used 2.6 vCPU-hours.", "A calculation may also rest on runs that weren't added for it."]}}